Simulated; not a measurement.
{"formula": "Ge3SeS2", "space_group": "P2_1/m", "property": "surface energy and band edges", "of": {"face": "(1 0 0)", "termination": "Ge, with Se at 0.79 Å and GeS at 2.29 Å beneath it as cut"}, "method": {"name": "r²SCAN+rVV10 on a slab, with HSE06 for the band edges that are marked so", "program": "dft", "known_error": "In our tests on ten faces, ionisation energies were on average 0.4 eV off in HSE06 and 0.8 in r²SCAN, and up to 1.1 and 1.7 too low (MgO), and seven faces' affinities 0.3 and 0.4 eV off on average, and up to 0.9 and 1.2; the surface energy is untested."}, "notes": ["Layers, chains or molecules can stay where the learned potential left them, with forces under the limit, so the outer atoms' moves are unsure.", "The cut isn't flat, but goes round some atoms.", "The cut breaks no bond between nearest neighbours.", "The slab is bare and stoichiometric. A learned potential (PET-OMat) chose its cut and starting positions, from which r²SCAN+rVV10 relaxed it, with its middle held. A reconstruction may have been missed."], "caution": "The crystal's structure or ground state is in some doubt; see the notes after the results.", "structure": {"cell": {"a": 5.785, "b": 3.664, "c": 12.435, "beta": 98.87}, "sites": [["Ge", "2e", 0.1215, 0.25, 0.1519], ["Ge", "2e", 0.255, 0.25, 0.4931], ["Ge", "2e", 0.3393, 0.25, 0.8312], ["Se", "2e", 0.5227, 0.25, 0.2841], ["S", "2e", 0.7333, 0.25, 0.9491], ["S", "2e", 0.9478, 0.25, 0.6117]], "relaxed_in": "r²SCAN+rVV10", "starting_structure": "a calculated one from the Alexandria database", "slab": {"atoms": 36, "thickness_A": 17.1, "surface_cell": {"a": 3.66, "b": 12.44, "gamma": 90.0}}}, "values": {"surface_energy_J_per_m2": 0.33, "ionisation_energy_eV": 4.5, "electron_affinity_eV": 3.91, "ionisation_energy_hse06_eV": 4.6, "electron_affinity_hse06_eV": 3.71, "gap_at_face_eV": 0.6, "tensile_surface_stress_averaged_over_directions_N_per_m": 0.5, "outer_atoms_move_out_from_slab_middle_A": {"Ge": -0.11}}, "ground_state": {"method": "r²SCAN+rVV10", "program": "dft", "energy_above_hull_meV_per_atom": 64, "magnetic_order": "none"}, "notes_on_the_results": {"notes": ["The remaining notes are on the crystal's structure and ground state.", "At its size, the gap in r²SCAN+rVV10 is typically 20 to 40% too narrow, by our tests, and can be under half the real one."]}, "run_times": {"this_property": ["The learned potential PET-OMat, first guess at the structure, which DFT may not use (12 atoms): 12 s on 4 vCPUs (AMD EPYC).", "The learned potential PET-OMat, screening and relaxations of candidate slabs, 3 runs (at most 128 atoms): from 30 s (1 face) to 4.3 min (13 faces) on 16 vCPUs, summing to 5.8 min.", "r²SCAN+rVV10 relaxation in a fixed cell, 8 runs (cell with vacuum): from 13 s (12 atoms, 28 k-points, 7 steps) to 65 s (60 atoms, 14 k-points, 6 steps) on 16 vCPUs (AMD EPYC), summing to 4.2 min.", "r²SCAN+rVV10 single point, 10 runs: from 8 s (12 atoms, 144 k-points) to 42 s (60 atoms, 16 k-points, cell with vacuum) on 16 vCPUs (AMD EPYC), summing to 3.0 min.", "r²SCAN+rVV10 single point, 6 runs: from 10 s (12 atoms, 15 k-points, cell with vacuum) to 31 s (24 atoms, 10 k-points, cell with vacuum) on 4 vCPUs (AMD EPYC), summing to 1.8 min.", "r²SCAN+rVV10 single point with band energies, 4 runs (cell with vacuum): from 22 s (24 atoms, 40 k-points, bands at 33 k-points) to 74 s (60 atoms, 16 k-points, bands at 21 k-points) on 16 vCPUs (AMD EPYC), summing to 2.7 min.", "r²SCAN+rVV10 single point with band energies (12 atoms, 70 k-points, bands at 1 k-point): 10 s on 4 vCPUs (AMD EPYC).", "HSE06 single point with band energies (12 atoms, 70 k-points, bands at 6 k-points): 30 s on 16 vCPUs (AMD EPYC).", "HSE06 single point, 4 runs (cell with vacuum): from 17 s (12 atoms, 15 k-points) to 2.0 min (36 atoms, 10 k-points) on 16 vCPUs (AMD EPYC), summing to 3.7 min.", "Together these used 5.5 vCPU-hours.", "These runs were for 4 cuts of its faces together."]}}